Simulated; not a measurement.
{"formula": "Sr2NH", "space_group": "R-3m", "property": "electric field gradients and quadrupole couplings", "method": {"name": "r²SCAN", "program": "dft", "known_error": "In our tests on 74 crystals, 83 quadrupole couplings of various elements lay typically 10% from the measured ones, and within 25% four times in five, though small ones can be far off."}, "notes": ["The gradients are for atoms at rest. Vzz is the tensor's principal value of largest size. A coupling is the size of eQVzz/h, for the isotope's tabulated quadrupole moment Q (Stone, IAEA, INDC(NDS)-0833, 2021).", "Our tests had no ²H, and no ¹⁴N in a molecule. Where water or a CH₃, NH₃ or NH₄ group turns, a measured coupling is an average, and can be far smaller.", "The remaining notes are on the crystal's structure and ground state.", "The gap in r²SCAN is typically 20 to 30% too narrow, by our tests."], "structure": {"cell": {"a": 3.806, "c": 18.932}, "sites": [["Sr", "6c", 0, 0, 0.2615], ["N", "3a", 0, 0, 0], ["H", "3b", 0, 0, 0.5]], "relaxed_in": "r²SCAN", "starting_structure": "a calculated one from the Materials Project"}, "values": {"sites": {"Sr": {"Vzz_1e21_V_per_m2": 4.5, "asymmetry": 0.0, "isotope": "87Sr", "quadrupole_coupling_size_MHz": 33.2, "highest_NQR_line_MHz": 5.53}, "N": {"Vzz_1e21_V_per_m2": 1.31, "asymmetry": 0.0, "Vzz_axis": "along c", "isotope": "14N", "quadrupole_coupling_size_MHz": 0.648, "highest_NQR_line_MHz": 0.486}, "H": {"Vzz_1e21_V_per_m2": 0.026, "asymmetry": 0.0, "isotope": "2H", "quadrupole_coupling_size_MHz": 0.0018, "highest_NQR_line_MHz": 0.0013}}}, "ground_state": {"method": "r²SCAN", "program": "dft", "energy_above_hull_meV_per_atom": 0, "magnetic_order": "none"}, "notes_on_the_results": {"notes": ["By Löwdin's projections, N's p orbital along the axis of Vzz holds 1.38 electrons, and the two across it 1.41 each on average. These counts move charge from anions to cations, so they compare only between sites with like neighbours, and to about 0.03 electron. In our tests an imbalance of under 0.2 electron followed the gradient poorly."]}, "run_times": {"this_property": ["r²SCAN single point with electric field gradients (4 atoms, 500 k-points): 3 s on 4 vCPUs (AMD EPYC).", "r²SCAN single point (4 atoms, 500 k-points): 3 s on 4 vCPUs (AMD EPYC).", "Together these used 24 vCPU-seconds."]}}